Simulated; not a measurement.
{"formula": "Ce4OS6", "space_group": "P6_3mc", "property": "magnetic ground state among collinear orders", "method": {"name": "r²SCAN", "program": "dft", "known_error": "On compounds of Ce, Yb and the actinides in our tests, it told rightly whether a magnet has a net moment or is an antiferromagnet in 29 of 41, and gave moments to 30 of 43 that have no magnetic order. Its competing phases and elements may have used any of our builds. Put on one zero, their energies agreed within 0.13 meV per atom in nine of ten, but about one magnetic run in fifty ended in another state."}, "notes": ["The moments are spins alone, and a site's is that within a sphere whose radius is about 0.4 of its atom's shortest bond.", "A label such as Ce1 counts that element's sites, in the structure's order.", "The polarisation is averaged over about 0.1 eV.", "r²SCAN leaves the 4f electron of trivalent Ce at the Fermi level, which can make an insulator a metal. A partly filled 4f shell has several states in r²SCAN, and a calculation can end in one that is up to 0.1 eV per atom above the lowest.", "r²SCAN can give a metal moments that are too large, or that the real one lacks, and can choose the wrong order.", "The moment on Ce is the spin alone, without the orbital moment, which opposes the spin and is usually larger."], "caution": "Some of these results are doubtful; see the notes after them.", "values": {"magnetic_order": "ferromagnetic", "kind_of_order_is_decided_in_this_method": false, "net_moment_μB_per_formula_unit": 2.0, "magnetisation_T": 0.096, "site_moments_μB": {"Ce1": 0.6, "Ce2": 0.53, "O": -0.03, "S1": -0.05, "S2": -0.05}, "spin_polarisation_at_fermi_level_percent": 100, "whole_band_gap_of_the_insulating_spin_eV": 1.69, "list_of_orders": [{"order": "spins opposed in 1/6 of the Ce1–Ce2 pairs at 3.84 Å, 1/3 of the Ce2–Ce2 pairs at 5.17 Å, 1/3 at 5.97 Å and none of the Ce1–Ce1 pairs at 6.24 Å", "energy_meV_per_magnetic_atom": -12.5}, {"order": "spins opposed in 1/3 of the Ce1–Ce2 pairs at 3.84 Å, 1/3 of the Ce2–Ce2 pairs at 5.17 Å, 1/3 at 5.97 Å and all of the Ce1–Ce1 pairs at 6.24 Å", "energy_meV_per_magnetic_atom": -10.7}, {"order": "spins opposed in half of the Ce1–Ce2 pairs at 3.84 Å, 2/3 of the Ce2–Ce2 pairs at 5.17 Å, 1/3 at 5.97 Å and none of the Ce1–Ce1 pairs at 6.24 Å", "energy_meV_per_magnetic_atom": -10.6}, {"order": "spins opposed in 1/3 of the Ce1–Ce2 pairs at 3.84 Å, 2/3 of the Ce2–Ce2 pairs at 5.17 Å, all at 5.97 Å and all of the Ce1–Ce1 pairs at 6.24 Å", "energy_meV_per_magnetic_atom": -6.2}, {"order": "parallel spins", "energy_meV_per_magnetic_atom": 0}]}, "structure": {"cell": {"a": 9.038, "c": 6.862}, "sites": [["Ce", "2b", "1/3", "2/3", 0], ["Ce", "6c", 0.1905, 0.8095, 0.4538], ["O", "2b", "1/3", "2/3", 0.3434], ["S", "6c", 0.1389, 0.8611, 0.0666], ["S", "6c", 0.4671, 0.5329, 0.7316]], "relaxed_in": "r²SCAN", "starting_structure": "a calculated one from the Alexandria database"}, "ground_state": {"method": "r²SCAN", "program": "dft", "energy_above_hull_meV_per_atom": 12}, "notes_on_the_results": {"notes": ["By their coarse meshes of k-points, the list's energies can be several meV off.", "The magnetic order is undecided, since the runs disagree on how the lowest states rank. One of them has a net moment of 0.5 μB per formula unit, and the values are for another. The pairs that S bridges at over 140° are Ce–S–Ce at 5.97 Å (160°) and 6.25 Å (166°).", "This is the lowest state found from 35 collinear starts. The list's distances and energies, per Ce, are from rougher runs with fewer k-points, on the structure relaxed from parallel spins. With the two compared states relaxed and with the full k-points, the best other state lies 5.8 meV per Ce higher. The list leaves out further states, from −10.5 up.", "It is a half-metal, with its gap in the minority spin."]}}